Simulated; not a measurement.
{"formula": "Rb2V4O9", "space_group": "P4_2/m", "property": "magnetic ground state among collinear orders", "method": {"name": "r²SCAN+U (U = 1 eV on V)", "program": "dft", "known_error": "On oxides and halides with a U in our tests, it told rightly whether a magnet has a net moment or is an antiferromagnet in 158 of 184, missed measured ordered moments by 0.3 μB on average, and gave an order to 10 of 11 that really have none. Its competing phases and elements may have used one too. Put on one zero, their energies agreed within 0.13 meV per atom in nine of ten, but about one magnetic run in fifty ended in another state."}, "notes": ["The moments are spins alone, and a site's is that within a sphere whose radius is about 0.4 of its atom's shortest bond.", "A label such as O3 counts that element's sites, in the structure's order.", "A U can give moments to a compound with one d electron that really has none, as it does the metal SrVO₃, and VO₂, whose ions really pair."], "caution": "Some of these results are doubtful; see the notes after them.", "structure": {"cell": {"a": 5.657, "c": 14.894}, "sites": [["Rb", "4j", 0.2465, 0.2692, 0], ["V", "8k", 0.1457, 0.2881, 0.3008], ["O", "2e", 0, 0, 0.25], ["O", "8k", 0.1878, 0.6231, 0.2869], ["O", "8k", 0.2275, 0.7749, 0.0967]], "relaxed_in": "r²SCAN+U (U = 1 eV on V)", "starting_structure": "a calculated one from the Materials Project"}, "values": {"magnetic_order": "antiferromagnetic", "kind_of_order_is_decided_in_this_method": false, "net_moment_μB_per_formula_unit": 0.0, "site_moments_μB": {"V": [0.68, -0.68], "O3": [0.09, -0.09]}, "list_of_orders": [{"order": "spins opposed in none of the V–V pairs at 2.96 Å, none at 2.99 Å, none at 3.61 Å, none at 3.66 Å and all at 5.93 Å", "energy_meV_per_magnetic_atom": -0.1}, {"order": "parallel spins", "energy_meV_per_magnetic_atom": 0}, {"order": "spins opposed in half of the V–V pairs at 2.96 Å, none at 2.99 Å, half at 3.61 Å, none at 3.66 Å and none at 5.93 Å", "energy_meV_per_magnetic_atom": 0.6}, {"order": "the ground state's order (spins opposed in all of the V–V pairs at 2.96 Å, none at 2.99 Å, all at 3.61 Å, none at 3.66 Å and all at 5.93 Å)", "energy_meV_per_magnetic_atom": 0.8}]}, "ground_state": {"method": "r²SCAN+U", "program": "dft", "energy_above_hull_meV_per_atom": 0}, "notes_on_the_results": {"notes": ["By their coarse meshes of k-points, the list's energies can be several meV off.", "The magnetic order is undecided, since the lowest states are too close to rank with confidence. One of them has a net moment of 2.0 μB per formula unit, and the values are for another. Spins are opposed in all of the V–V pairs at 2.91 Å and in none at 2.99 Å. The pairs that O bridges at over 140° are V–O–V at 3.63 Å (141°), all opposed.", "This is the lowest state found from 30 collinear starts. The list's distances and energies, per V, are from rougher runs with fewer k-points, on the structure relaxed from parallel spins. With the two compared states relaxed and with the full k-points, this state lies 4.4 meV per V below parallel spins. The order that is lowest in the list has no final run to set against this one, so the pattern of the opposed spins is in doubt. In the rougher runs, an opposed order at +2.1 meV per V has a gap in r²SCAN+U that is 0.37 eV wider than parallel spins'. The list leaves out further states, from +0.8 up.", "The electrons with a U may settle in several states, and this is the lowest that a search found in this cell."]}}